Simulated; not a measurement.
{"formula": "BiAs2", "space_group": "C2/m", "property": "relaxed structure and formation energy", "method": {"name": "r²SCAN+rVV10", "program": "dft", "known_error": "On layered crystals in our tests, it missed measured formation enthalpies by 0.08 eV per atom and volumes by 1.9% on average. Its competing phases and elements may have used any of our builds. Put on one zero, their energies agreed within 0.13 meV per atom in nine of ten, but about one magnetic run in fifty ended in another state."}, "notes": ["A learned potential took the relaxation's first steps, and DFT finished it. No distortion of lower symmetry was looked for, except any that an order of spins or orbitals brings, so the crystal may be unstable against one.", "The values with spin–orbit coupling rest on a further run, with no atom moved. All the others leave it out. In our tests on four compounds of Pb, formation energies lay 0.12 eV per atom below measured enthalpies on average without the coupling, and 0.03 below with it.", "The hull is built from a list of measured and predicted phases of these elements, in the same method. Most of those were relaxed by a learned potential and then loosely by DFT, which in a few left the potential's cell as it was.", "Without spin–orbit coupling, which lowers free atoms of Tl, Pb, Bi and Po, the cohesive energy is too high.", "The states at the Fermi level are averaged over about 0.1 eV.", "A label such as As1 counts that element's sites, in the structure's order.", "The formation energy is relative to rhombohedral Bi and grey As.", "Our list of phases has no other structure of this formula, so none was compared."], "values": {"formation_energy_eV_per_atom": 0.031, "energy_above_hull_meV_per_atom": 61, "cohesive_energy_eV_per_atom": 2.86, "band_gap_eV": 0.0, "states_at_fermi_level_per_eV_per_atom": 0.03, "unenhanced_sommerfeld_coefficient_mJ_per_K2_per_mol_of_atoms": 0.07, "density_g_per_cm3": 7.23, "volume_Å3_per_atom": 27.49, "magnetic_order": "none", "formation_energy_with_spin_orbit_eV_per_atom": 0.064, "band_gap_with_spin_orbit_eV": 0.0, "states_at_fermi_level_with_spin_orbit_per_eV_per_atom": 0.03, "dimensions_of_bonding": 2, "is_polar": false, "nearest_neighbours_Å": {"As–As": 2.43, "Bi–As": 2.75}, "neighbours": {"Bi": "4 As (2 at 2.75, 1 at 2.80 and 1 at 3.41 Å) [BiAs₃ trigonal pyramid; 4 more As at 3.81 to 3.82 Å]", "As1": "2 As at 2.55 Å and 1 Bi at 2.80 Å", "As2": "1 As at 2.43 Å and 3 Bi (2 at 2.75 and 1 at 3.41 Å)"}, "shortest_distances_of_other_pairs_Å": {"Bi–Bi": 3.78}, "lowest_mixture_of_other_formulas": [{"formula": "BiAs", "space_group": "R3m", "share_of_atoms": 0.667, "formation_energy_eV_per_atom": -0.046, "structure_is_by_analogy": true}, {"formula": "As", "share_of_atoms": 0.333}], "energy_above_that_mixture_meV_per_atom": 61}, "structure": {"cell": {"a": 11.414, "b": 3.908, "c": 8.61, "beta": 120.81}, "sites": [["Bi", "4i", 0.0466, 0, 0.2445], ["As", "4i", 0.2356, 0, 0.8968], ["As", "4i", 0.3939, 0, 0.5012]], "relaxed_in": "r²SCAN+rVV10", "before_relaxation": {"source": "a calculated one from the Open Quantum Materials Database", "space_group": "C2/m", "cell": {"a": 11.399, "b": 3.941, "c": 8.649, "beta": 120.89}, "sites": [["Bi", "4i", 0.0487, 0, 0.245], ["As", "4i", 0.2372, 0, 0.8966], ["As", "4i", 0.3912, 0, 0.4986]]}}, "notes_on_the_results": {"notes": ["Through its 4 As, Bi shares edges with 2 Bi, and corners with 2 Bi (Bi–As–Bi 91°).", "The strongest bonds, judged by their lengths, form layers, and the shortest contact between those is Bi–As at 3.41 Å.", "No moments survive from a start with parallel spins.", "It has no gap, as the valence and conduction bands overlap, by at least 0.23 eV.", "With spin–orbit coupling it has no gap, as the valence and conduction bands overlap by at least 0.13 eV. Without it there is none, as they overlap by at least 0.23 eV. The two overlaps come from different k-points, so a change in them needn't all be the coupling's."]}, "run_times": {"relaxation_and_ground_state": ["The learned potential PET-MAD, first guess at the structure, which DFT may not use (6 atoms): 10 s on 4 vCPUs (Intel Xeon).", "r²SCAN+rVV10 single point, 2 runs (6 atoms): 8 s (200 k-points, light settings) and 12 s (60 k-points, spin-polarised) on 4 vCPUs (AMD EPYC).", "r²SCAN+rVV10 single point (6 atoms, 200 k-points, spin-polarised, light settings): 7 s on 16 vCPUs (AMD EPYC).", "r²SCAN+rVV10 relaxation, 3 runs (6 atoms): from 10 s (108 k-points, 10 steps) to 16 s (540 k-points, 7 steps) on 16 vCPUs (AMD EPYC), summing to 38 s.", "r²SCAN+rVV10 single point with band energies, 2 runs (6 atoms, 288 k-points): 10 s (bands at 377 k-points) and 18 s (bands at 1,273 k-points) on 16 vCPUs (AMD EPYC).", "r²SCAN+rVV10 single point with band energies (6 atoms, 288 k-points, bands at 13 k-points): 13 s on 4 vCPUs (AMD EPYC).", "r²SCAN+rVV10 single point with density of states (6 atoms, 108 k-points, 864-point k-mesh for the density of states): 9 s on 16 vCPUs (AMD EPYC).", "r²SCAN+rVV10+SOC single point with density of states (6 atoms, 108 k-points, 864-point k-mesh for the density of states): 79 s on 16 vCPUs (AMD EPYC).", "r²SCAN+rVV10+SOC single point with band energies (6 atoms, 108 k-points, bands at 12 k-points): 11 s on 16 vCPUs (AMD EPYC).", "Together these used 49 vCPU-minutes."]}}